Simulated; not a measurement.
{"step": "Ta(HN(CH3)2)(N(CH3)2)4N* → Ta(N(CH3)2)4N* + HN(CH3)2*", "face": "ε-TaN(10-11)", "about": "Part of a network of reactions for the thermal atomic layer deposition of TaN on itself. The slab was cut from the crystal at rev-vdW-DF2's lattice (a = 5.210, c = 2.913 Å), and is 9.2 Å thick, with its lowest 58% of atoms held and N outermost. In rev-vdW-DF2 it had the lowest surface energy of 12 endings with the film's own formula, of 4 low-index faces that aren't polar, each in its smallest cell. In rev-vdW-DF2's tests of this slab with Cl, CO and an adatom, a finer k-mesh than the energies' moved an energy of adsorption by up to 0.02 eV (0.7%), a wider cell (where the site was the same) by 0.006 eV (0.3%), and more held layers by 0.03 eV (1.1%), where the percentages are of those energies' mean size. Vibrations are taken on a rigid slab, so by the reduced mass the stretch of a bond to one of its N, other than H's, can be a quarter or more too low. The film is taken to be this form of the crystal, though it may grow in another, or be amorphous.", "method": "Plane-wave PAW DFT in our DFT code. rev-vdW-DF2 made the structures and vibrations, from starts that learned potentials proposed, and r²SCAN+rVV10, optB88-vdW and RPBE are single points on those structures. optB88-vdW is close kin to rev-vdW-DF2, so their agreement shows little, and RPBE has no dispersion, so it binds large fragments too weakly. A star marks what is adsorbed. Each fragment is alone in its cell on a clean face, where a film that grows is crowded and rough. Energies are electronic, with no zero-point energy unless they say so. The slab is Ta84N84, with its lowest 98 atoms held, in a cell of 1.96 nm² by 27.5 Å, with a dipole correction. Its k-mesh is 2×2 shifted for structures and 2×2 shifted for energies, which are extrapolated from a Gaussian smearing of 0.2 eV. Each energy had a search for lower electronic states. rev-vdW-DF2's also tested for a magnet, and the other methods have spin only where it found one. Wavenumbers are with the slab held still, so by the reduced mass the stretch of a bond to one of its atoms is too low, by up to about half where that atom is much the lighter. Reactants and products are each at their lowest found, and apart, from runs that aren't among those timed here. Atoms count as bonded within 1.22 times the sum of their covalent radii plus 0.1 Å, and hollows of different stacking aren't told apart.", "search": "The learned potential PET-MAD began 18 scans and 40 guesses with the bonds half made, and refined the lowest, which it also tried at 24 other places. Another learned potential climbed from 32 copies of the lowest tops. DFT tried 3 of the lowest paths, and a lower one may exist. Moves between sites and conformers are taken to be faster than the step. One calculator jumped between all these structures, which is the likely cause of any warning on its trajectory's energy.", "known_errors": ["Against 15 barriers of small molecules on Ru, Rh, Ir and NiAl, derived from measurements (three are those of functionals that match molecular beams, one of them RPBE), the mean absolute error was 0.41 eV (46% of the mean size) in rev-vdW-DF2, 0.50 (55%) in r²SCAN+rVV10, 0.35 (39%) in optB88-vdW and 0.16 (18%) in RPBE. On average rev-vdW-DF2 put the 7 from the gas 0.56 eV (77%) too low, the 5 splittings on the surface 0.29 eV (31%) too low and the 3 recombinations 0.28 eV (22%) too high. In rev-vdW-DF2, 29 differences between them of over 0.2 eV (0.87 on average) were 58% off, and 86% had the right sign. So rev-vdW-DF2 missed our pass mark (0.2 eV and 25%, with differences under 50% off and 85% right in sign). RPBE met it. Trends between faces are barely tested. No measured case had a halogen, a precursor or a large ligand, or was on Mo or a silicide.", "In all 26 whole reactions that were checked against tabulated enthalpies (of metal halides, carbonyls and RuO₄), all four methods put the way from the gaseous precursor to the film too far uphill, by a mean 1.6 to 1.9 eV a molecule (47% to 57% of the mean size). Their spread doesn't show this error, and how it's shared among the steps is unknown.", "A random 162 steps were searched again on PET-MAD alone, about three times as hard and from another seed. In rev-vdW-DF2 its top was over 0.1 eV lower (about 14% of a typical barrier) in 24, and that much higher in 11. Only 10 of the lower ones were converged saddles that lead to the products, and those were at most 0.5 eV lower.", "As a test of the program alone, VASP made r²SCAN+rVV10 single points on the same structures for 1099 steps of smaller fragments without spin. Its barriers differed from our DFT code's by a mean 0.004 eV (0.6% of their mean size), and by at most 0.03."], "outcome": "The top is a saddle that was converged on DFT's forces, with a negative curvature along its mode. DFT relaxations from its two sides gave the structures before and after it. Those could stop at 0.05 eV/Å, so either may be a shelf and no true minimum.", "top_above_the_reactants_eV": {"rev-vdW-DF2": 0.24, "r²SCAN+rVV10": 0.23, "optB88-vdW": 0.23, "RPBE": 0.05, "range": "0.19 eV, 101% of their mean size (0.01 eV without RPBE)"}, "reaction_energy_eV": {"rev-vdW-DF2": -2.7, "r²SCAN+rVV10": -2.86, "optB88-vdW": -2.63, "RPBE": -2.81, "range": "0.23 eV, 8% of their mean size (0.23 eV without RPBE)", "signs": "agree"}, "rates": {"about": "By transition-state theory, at kT/h over the highest in free energy of the top and the two sides, with no tunnelling, diffusion or count of equivalent paths. Where two fragments meet, a constant is per site, and is to be multiplied by both coverages. The adsorbate's atoms vibrate harmonically on a rigid slab, with imaginary modes and those under 50 cm⁻¹ raised to that, which understates the entropy of what is loosely bound.", "°C": [200, 300, 400], "forward": {"rev-vdW-DF2_zero_point_change_to_the_top_eV": 0.01, "rev-vdW-DF2_prefactor_over_the_top_at_300_°C_per_s": "4.9e+12", "log10_rate_constant_per_s": {"rev-vdW-DF2": [10.1, 10.6, 10.9], "r²SCAN+rVV10": [10.1, 10.6, 10.9], "optB88-vdW": [10.1, 10.6, 10.9], "RPBE": [12.1, 12.2, 12.3], "range": [2.0, 1.6, 1.4], "range_without_RPBE": [0.0, 0.0, 0.0]}}, "backward": {"rev-vdW-DF2_zero_point_change_to_the_top_eV": 0.06, "rev-vdW-DF2_prefactor_over_the_top_at_300_°C_per_s": "2.0e+11", "log10_rate_constant_per_s": {"rev-vdW-DF2": [-20.6, -15.1, -11.2], "r²SCAN+rVV10": [-22.2, -16.4, -12.3], "optB88-vdW": [-19.8, -14.4, -10.6], "RPBE": [-19.8, -14.4, -10.6], "range": [2.4, 2.0, 1.7], "range_without_RPBE": [2.4, 2.0, 1.7]}}}, "in_rev-vdW-DF2": {"apart": {"Ta(HN(CH3)2)(N(CH3)2)4N*": "Ta to 1 Ta; N to 1 Ta (×2); N to 2 Ta", "Ta(N(CH3)2)4N*": "Ta to 1 N and 2 Ta; N to 1 Ta (×2); N to 2 Ta", "HN(CH3)2*": "N to 1 Ta"}, "along_the_path": {"before": {"eV_against_the_top_on_the_structures_mesh": -0.08, "parting_Ta1–N6_Å": 2.44, "bonded": "Ta to 1 Ta; N to 1 Ta (×2); C to 1 Ta; H to 1 Ta; N to 2 Ta"}, "top": {"eV_against_the_top_on_the_structures_mesh": 0.0, "parting_Ta1–N6_Å": 2.97, "bonded": "Ta to 1 Ta; N to 1 Ta (×2); C to 1 Ta; H to 1 Ta; N to 2 Ta"}, "after": {"eV_against_the_top_on_the_structures_mesh": -1.02, "parting_Ta1–N6_Å": 5.73, "bonded": "Ta to 2 Ta; C to 1 Ta (×2); H to 1 Ta (×2); N to 1 Ta (×2); N to 2 Ta"}}, "at_the_top": {"bonds_to_the_slab_Å": {"Ta1–Ta(s)": [3.24], "N16–Ta(s)": [2.28], "N25–Ta(s)": [2.65], "C26–Ta(s)": [2.69], "H28–Ta(s)": [2.23], "N48–Ta(s)": [2.09, 2.1]}, "own_bonds_Å": {"C2–N6": 1.47, "N6–C8": 1.47, "Ta1–N16": 2.22, "C12–N16": 1.47, "Ta1–C17": 2.74, "N16–C17": 1.47, "Ta1–N25": 2.2, "C21–N25": 1.48, "N25–C26": 1.48, "Ta1–N34": 2.1, "C30–N34": 1.46, "N34–C35": 1.46, "Ta1–N43": 2.02, "C39–N43": 1.46, "N43–C44": 1.46, "Ta1–N48": 1.96}, "bader_charge_e": -1.09, "bader_charges_e": {"Ta1": 2.47, "C2": 0.32, "N6": -0.99, "C8": 0.32, "C12": 0.32, "N16": -1.18, "C17": 0.26, "C21": 0.29, "N25": -1.13, "C26": 0.2, "C30": 0.33, "N34": -1.13, "C35": 0.34, "C39": 0.33, "N43": -1.11, "C44": 0.34, "N48": -1.46}, "work_function_eV": {"clean": 4.27, "with_it": 3.45}, "d_band_centre_of_the_bonded_atoms_when_clean_eV": 0.9, "largest_move_of_a_slab_atom_Å": 0.2, "wavenumbers_cm-1": "69i 41 49 56 73 80 89 105 118 129 135 146 160 171 179 183 200 201 208 224 242 247 255 262 268 276 280 287 290 302 310 321 324 330 344 349 358 363 375 399 403 425 442 456 470 484 495 514 518 544 732 877 887 901 936 953 997 1000 1001 1027 1033 1035 1040 1044 1049 1060 1066 1088 1095 1103 1103 1106 1114 1116 1118 1120 1167 1189 1201 1218 1222 1247 1330 1370 1376 1380 1383 1386 1400 1401 1404 1409 1410 1413 1415 1420 1424 1429 1431 1433 1440 1442 1444 1445 1449 1450 1455 1457 1460 1462 1466 1477 1486 2755 2826 2843 2846 2852 2857 2864 2867 2872 2880 2886 2887 2893 2902 2909 2914 2933 2936 2937 2963 2982 3008 3014 3030 3036 3043 3054 3059 3063 3072 3228", "structure_Å": "Ta1 0.00 0.00 2.40; C2 1.67 3.52 2.59; H3 1.57 4.61 2.39; H4 2.11 3.05 1.70; H5 2.37 3.39 3.43; N6 0.37 2.90 2.90; H7 -0.19 3.04 2.04; C8 -0.24 3.66 4.00; H9 0.43 3.64 4.87; H10 -1.19 3.22 4.30; H11 -0.41 4.72 3.73; C12 -2.57 2.19 2.30; H13 -2.08 3.14 2.05; H14 -3.59 2.25 1.87; H15 -2.67 2.09 3.39; N16 -1.86 1.03 1.75; C17 -2.72 -0.13 2.05; H18 -2.20 -1.09 1.86; H19 -3.07 -0.08 3.09; H20 -3.59 -0.18 1.38; C21 -0.79 -3.12 2.51; H22 -1.86 -2.89 2.46; H23 -0.65 -4.11 2.04; H24 -0.48 -3.19 3.57; N25 0.01 -2.11 1.78; C26 1.40 -2.61 1.85; H27 1.71 -2.84 2.88; H28 2.11 -1.82 1.52; H29 1.50 -3.59 1.31; C30 -0.24 0.70 5.42; H31 -1.05 1.34 5.81; H32 0.14 0.11 6.28; H33 0.57 1.34 5.05; N34 -0.73 -0.19 4.36; C35 -1.75 -1.04 4.95; H36 -2.19 -1.74 4.23; H37 -2.57 -0.45 5.40; H38 -1.32 -1.64 5.78; C39 2.24 -0.71 4.39; H40 3.08 -1.40 4.18; H41 1.40 -1.28 4.79; H42 2.60 0.00 5.16; N43 1.87 -0.01 3.16; C44 3.06 0.67 2.67; H45 3.89 -0.05 2.53; H46 2.87 1.14 1.70; H47 3.41 1.43 3.40; N48 0.60 0.49 0.60; Ta(s) -1.10 1.24 -0.39; Ta(s) -0.75 -2.17 -0.76; Ta(s) 2.63 -2.51 -0.54; Ta(s) 1.69 0.25 -1.17"}}, "notes": ["Whatever has over nine atoms other than H is in a wider cell than the rest. Each energy is taken against its own cell's clean slab."], "run_times": ["a search for a fragment's poses with the learned potential PET-MAD (216 atoms): 3,693 s on 16 vCPUs (AMD EPYC).", "a search for a step's saddles with the learned potential PET-MAD (216 atoms): 3,837 s on 16 vCPUs (Intel Xeon).", "rev-vdW-DF2 search for a saddle and its ends in our DFT code, with the learned potential PET-MAD choosing the steps, 2 runs (216 atoms): 3,402 to 6,635 s each on 16 vCPUs (AMD EPYC).", "rev-vdW-DF2 relaxation of a slab in our DFT code (168 atoms): 202 s on 16 vCPUs (Intel Xeon).", "a run of our DFT code that needed more memory, 2 runs (168 to 216 atoms): 312 to 1,371 s each on 16 vCPUs (AMD EPYC, Intel Xeon).", "rev-vdW-DF2 single point on a slab in our DFT code, with a search for lower electronic states, 2 runs (168 to 216 atoms): 632 to 890 s each on 32 vCPUs (AMD EPYC, Intel Xeon).", "r²SCAN+rVV10 single point on a slab in our DFT code, with a search for lower electronic states, 2 runs (168 to 216 atoms): 770 to 1,000 s each on 16 vCPUs (Intel Xeon).", "optB88-vdW single point on a slab in our DFT code, with a search for lower electronic states, 2 runs (168 to 216 atoms): 496 to 833 s each on 16 vCPUs (Intel Xeon).", "RPBE single point on a slab in our DFT code, with a search for lower electronic states, 2 runs (168 to 216 atoms): 222 to 431 s each on 16 vCPUs (AMD EPYC, Intel Xeon).", "rev-vdW-DF2 single point on a slab in our DFT code, with a search for lower electronic states (168 atoms): 192 s on 16 vCPUs (AMD EPYC).", "searches for saddles and their ends with a learned potential, and not DFT (216 atoms): 32 s on one shared H100.", "rev-vdW-DF2 force constants of an adsorbate by finite differences in our DFT code, 8 runs (216 atoms): 3,636 to 12,455 s each on 16 vCPUs (AMD EPYC, Intel Xeon)."]}